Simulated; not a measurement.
{"formula": "SnMoF6", "space_group": "P-1", "property": "effective masses", "method": {"name": "r²SCAN+U without spin–orbit coupling or phonons, as the bare bands' conductivity masses, averaged over each edge's carriers at 300 K", "program": "The DFT code and BoltzTraP2 26.3.1"}, "notes": ["A carrier's mass is the harmonic mean over directions.", "The distance to the next band is the least at one k-point, among the states within 0.1 eV of the edge.", "Spin–orbit coupling on its heavy atoms can change the masses markedly.", "The moments are held in their order, which a real crystal may have lost at 300 K. Another order, even of nearly the same energy, can halve or double a heavy mass.", "Values are capped at 50 mₑ. A heavier mass is only rough, and the interpolation's noise can make it far too light.", "These masses can depend strongly on the U, and with the same U two codes differed by a quarter in one of our tests. Real carriers in such a crystal may hop as small polarons, which are left out.", "The remaining notes are on the crystal's structure and ground state.", "The gap in r²SCAN+U may be too narrow, but a U on Mo or W can also open a gap in a crystal that is really a metal.", "r²SCAN+U can choose the wrong magnetic order, or give one to a crystal that really has none."], "caution": "Some of these results are doubtful; see the notes after them.", "structure": {"cell": {"a": 5.117, "b": 5.573, "c": 5.924, "alpha": 91.44, "beta": 66.5, "gamma": 61.54}, "sites": [["Sn", "1a", 0, 0, 0], ["Mo", "1g", 0, 0.5, 0.5], ["F", "2i", 0.1708, 0.5681, 0.719], ["F", "2i", 0.1432, 0.7147, 0.2824], ["F", "2i", 0.4405, 0.1405, 0.2678]], "relaxed_in": "r²SCAN+U (U = 2.7 eV on Mo)", "starting_structure": "a calculated one from the Open Quantum Materials Database"}, "values": {"electron_mass_mₑ": "over 50", "electron_masses_by_direction_mₑ": {"at 12° from a": 43, "at 20° from [1−10]": "over 50", "at 14° from the normal to the ab plane": "over 50"}, "electron_density_of_states_mass_mₑ": 21, "effective_density_of_conduction_states_at_300_K_per_cm3": 2.4e+21, "distance_to_the_next_conduction_band_of_its_spin_eV": 1.07, "hole_mass_mₑ": 3.0, "hole_masses_by_direction_mₑ": {"at 24° from the normal to the bc plane": 2.1, "at 2° from [111]": 2.4, "at 12° from [01−1]": 9.0}, "hole_density_of_states_mass_mₑ": 3.1, "effective_density_of_valence_states_at_300_K_per_cm3": 1.3e+20, "distance_to_the_next_valence_band_of_its_spin_eV": 0.18}, "ground_state": {"method": "r²SCAN+U", "program": "dft", "energy_above_hull_meV_per_atom": 137, "magnetic_order": "antiferromagnetic", "kind_of_order_is_decided_in_this_method": false}, "notes_on_the_results": {"notes": ["Electrons: 42.9 mₑ at 12° from a, 69 at 20° from [1−10] and 320 at 14° from the normal to the ab plane, with a harmonic mean of 73. Their density-of-states mass, with all bands and valleys, is 20.9 mₑ. At the edge's own wavevector, the next band of its spin lies 1.09 eV higher. Among the states within 0.1 eV of the edge, that vertical distance falls to about 1.07 eV.", "The magnetic cell is twice as large as the crystal's primitive cell. That folds the bands, so the next band can be the same one, brought from another wavevector.", "The remaining notes are on the crystal's structure and ground state.", "The magnetic order is undecided, since the lowest states are too close to rank with confidence.", "The gap depends on the order: in r²SCAN+U and on the same k-points, another state, with a net moment of 2.0 μB per formula unit, has a gap that is 0.28 eV narrower."], "on_the_method": {"known_error": "We have no test on magnets or on bands as narrow as its electrons' and holes', whose masses depend strongly on the functional and the U, and whose real carriers often hop as small polarons."}}, "run_times": {"this_property": ["r²SCAN+U single point with band energies, 5 runs (16 atoms, 160 k-points, spin-polarised): from 15 s (bands at 114 k-points) to 39 s (bands at 320 k-points) on 16 vCPUs (AMD EPYC), summing to 2.5 min.", "BoltzTraP2, band interpolation and Boltzmann transport (16 atoms, 6 bands, 425 irreducible k-points): 8 s on 4 vCPUs (AMD EPYC).", "Together these used 40 vCPU-minutes."]}}